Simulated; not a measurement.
{"series": "Binding of C₃H₃N₂⁻, to give M(I) with 2 × pyrazole, at a net charge of −1", "what_changes": "the element M", "about": "These values are gathered from the members' own records, and the series may have further members that aren't given here. A pair of members is compared in the methods that have both. The methods disagree on it if two put it in opposite orders, each by more than any stated margin, and it's otherwise too close to tell if one is within that margin. Signs are counted likewise. A percentage is null where the mean size is within the margin. Agreement between methods doesn't show that they're right.", "quantities": [{"quantity": "log₁₀ K of binding, with 12 outer waters", "methods_and_checks": ["Single points in def2-TZVPD and SMD water, with any CCSD(T) in a local approximation (DLPNO) and near its basis limit, on B3LYP-D4's structures and vibrations of the lowest forms that a learned potential proposed, at 25 °C. Any CCSD(T) has ωB97M-V's outer waters. All methods share their arrangements, which scatter by about 6 kJ/mol a solute, so small differences between members may be chance. Against 553 binding constants that were measured, or follow from measured constants, ωB97M-V's values with 12 outer waters were 2.5 powers of ten off on average (50% of their mean size), with a mean error of +1.8. The other methods' average misses were: PBE0-D3(BJ) 3.3, r²SCAN-D4 2.9, CCSD(T) 2.5 (on 131). Between like-charged cases that differ only in the ion or the ligand, the 2741 changes were off by 67% of their measured mean size, and 92% of the 1754 of a power of ten or more had the right sign. Within one oxidation state, the 2708 changes were off by 67% of their measured mean size, and 92% of the 1736 of a power of ten or more had the right sign. The check of ωB97M-V, whose marks were 2 powers of ten, 50% and 85%, was missed."], "members": [{"member": "Cu", "note": "[Cu(C₃H₄N₂)(OH)] + C₃H₃N₂⁻ ⇌ [Cu(C₃H₃N₂)₂]⁻ + H₂O.", "ωB97M-V": 5.5, "PBE0-D3(BJ)": 5.7, "r²SCAN-D4": 5.4, "CCSD(T)": 6.2}, {"member": "Ag", "note": "[Ag(C₃H₄N₂)(OH)] + C₃H₃N₂⁻ ⇌ [Ag(C₃H₃N₂)₂]⁻ + H₂O.", "ωB97M-V": 6.3, "PBE0-D3(BJ)": 5.7, "r²SCAN-D4": 5.3, "CCSD(T)": 7.2}, {"member": "Au", "note": "[Au(C₃H₄N₂)(OH)] + C₃H₃N₂⁻ ⇌ [Au(C₃H₃N₂)₂]⁻ + H₂O.", "ωB97M-V": 11.8, "PBE0-D3(BJ)": 11.4, "r²SCAN-D4": 10.3, "CCSD(T)": 12.7}], "agreement": {"margin": 0.5, "all methods": {"on_each_member's_sign": {"agree": 3, "disagree": 0}, "on_each_pair's_order": {"agree": 2, "disagree": 0, "too_close_to_tell": 1}}, "PBE0-D3(BJ) against ωB97M-V": {"on_each_member's_sign": {"agree": 3, "disagree": 0}, "on_each_pair's_order": {"agree": 2, "disagree": 0, "too_close_to_tell": 1}, "mean_difference": -0.267, "mean_absolute_difference_as_percent_of_the_mean_size": 5.1, "mean_absolute_difference_in_changes_between_members_as_percent_of_their_mean_size": 12.7}, "r²SCAN-D4 against ωB97M-V": {"on_each_member's_sign": {"agree": 3, "disagree": 0}, "on_each_pair's_order": {"agree": 2, "disagree": 0, "too_close_to_tell": 1}, "mean_difference": -0.867, "mean_absolute_difference_as_percent_of_the_mean_size": 11.0, "mean_absolute_difference_in_changes_between_members_as_percent_of_their_mean_size": 22.2}, "CCSD(T) against ωB97M-V": {"on_each_member's_sign": {"agree": 3, "disagree": 0}, "on_each_pair's_order": {"agree": 3, "disagree": 0}, "mean_difference": 0.833, "mean_absolute_difference_as_percent_of_the_mean_size": 10.6, "mean_absolute_difference_in_changes_between_members_as_percent_of_their_mean_size": 3.2}}}, {"quantity": "log₁₀ K of binding, with no outer waters", "methods_and_checks": ["Single points in def2-TZVPD and SMD water, with any CCSD(T) in a local approximation (DLPNO) and near its basis limit, on B3LYP-D4's structures and vibrations of the lowest forms that a learned potential proposed, at 25 °C. Each species' form was chosen by ωB97M-V, allowing for outer waters, and so needn't be its lowest without them, or in another method. Against 553 binding constants that were measured, or follow from measured constants, ωB97M-V's values with no outer waters were 9.3 powers of ten off on average (185% of their mean size), with a mean error of +9.3. The other methods' average misses were: PBE0-D3(BJ) 10.0, r²SCAN-D4 10.1, LC-ωPBE-D3(BJ) 10.4, CCSD(T) 9.1 (on 188). Between like-charged cases that differ only in the ion or the ligand, the 2741 changes were off by 121% of their measured mean size, and 93% of the 1754 of a power of ten or more had the right sign. Within one oxidation state, the 2708 changes were off by 120% of their measured mean size, and 93% of the 1736 of a power of ten or more had the right sign. The check of ωB97M-V, whose marks were 2 powers of ten, 50% and 85%, was missed."], "members": [{"member": "Cu", "note": "[Cu(C₃H₄N₂)(OH)] + C₃H₃N₂⁻ ⇌ [Cu(C₃H₃N₂)₂]⁻ + H₂O.", "ωB97M-V": 8.7, "PBE0-D3(BJ)": 9.1, "r²SCAN-D4": 8.8, "LC-ωPBE-D3(BJ)": 8.6, "CCSD(T)": 9.4}, {"member": "Ag", "note": "[Ag(C₃H₄N₂)(OH)] + C₃H₃N₂⁻ ⇌ [Ag(C₃H₃N₂)₂]⁻ + H₂O.", "ωB97M-V": 9.9, "PBE0-D3(BJ)": 10.4, "r²SCAN-D4": 10.3, "LC-ωPBE-D3(BJ)": 9.9, "CCSD(T)": 10.8}, {"member": "Au", "note": "[Au(C₃H₄N₂)(OH)] + C₃H₃N₂⁻ ⇌ [Au(C₃H₃N₂)₂]⁻ + H₂O.", "ωB97M-V": 13.0, "PBE0-D3(BJ)": 13.5, "r²SCAN-D4": 13.1, "LC-ωPBE-D3(BJ)": 13.1, "CCSD(T)": 14.0}], "agreement": {"margin": 0.5, "all methods": {"on_each_member's_sign": {"agree": 3, "disagree": 0}, "on_each_pair's_order": {"agree": 3, "disagree": 0}}, "PBE0-D3(BJ) against ωB97M-V": {"on_each_member's_sign": {"agree": 3, "disagree": 0}, "on_each_pair's_order": {"agree": 3, "disagree": 0}, "mean_difference": 0.467, "mean_absolute_difference_as_percent_of_the_mean_size": 4.4, "mean_absolute_difference_in_changes_between_members_as_percent_of_their_mean_size": 2.3}, "r²SCAN-D4 against ωB97M-V": {"on_each_member's_sign": {"agree": 3, "disagree": 0}, "on_each_pair's_order": {"agree": 3, "disagree": 0}, "mean_difference": 0.2, "mean_absolute_difference_as_percent_of_the_mean_size": 1.9, "mean_absolute_difference_in_changes_between_members_as_percent_of_their_mean_size": 7.0}, "LC-ωPBE-D3(BJ) against ωB97M-V": {"on_each_member's_sign": {"agree": 3, "disagree": 0}, "on_each_pair's_order": {"agree": 3, "disagree": 0}, "mean_difference": 0.0, "mean_absolute_difference_as_percent_of_the_mean_size": 0.6, "mean_absolute_difference_in_changes_between_members_as_percent_of_their_mean_size": 4.7}, "CCSD(T) against ωB97M-V": {"on_each_member's_sign": {"agree": 3, "disagree": 0}, "on_each_pair's_order": {"agree": 3, "disagree": 0}, "mean_difference": 0.867, "mean_absolute_difference_as_percent_of_the_mean_size": 8.2, "mean_absolute_difference_in_changes_between_members_as_percent_of_their_mean_size": 7.0}}}, {"quantity": "the product's shortest bond from the centre to that ligand, in Å", "methods_and_checks": ["B3LYP-D4 in C-PCM water, with no outer waters. Each species' form was chosen by ωB97M-V, allowing for outer waters, and so needn't be its lowest without them, or in another method."], "members": [{"member": "Cu", "note": "In [Cu(C₃H₃N₂)₂]⁻.", "B3LYP-D4": 1.877}, {"member": "Ag", "note": "In [Ag(C₃H₃N₂)₂]⁻.", "B3LYP-D4": 2.074}, {"member": "Au", "note": "In [Au(C₃H₃N₂)₂]⁻.", "B3LYP-D4": 2.023}]}]}